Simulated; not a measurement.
{"formula": "YNi2B2C", "space_group": "I4/mmm", "property": "relaxed structure and ground state", "method": {"name": "RPBE", "program": "dft", "in_general": "The crystal is relaxed with density functional theory in a plane-wave PAW code, using RPBE, a GGA functional, with spin. DFT starts from a learned potential's guess (PET-MAD or PET-OMat) where that lies near the starting structure, and from the starting structure too where the guess goes far. A few collinear magnetic orders are tried wherever a moment survives, and the relaxation keeps the starting symmetry unless such an order lowers it. All this is at 0 K, for perfectly ordered crystals, without zero-point energy, spin–orbit coupling, a Hubbard U or long-range dispersion forces."}, "values": {"volume_Å3_per_atom": 11.14, "density_g_per_cm3": 5.96, "formation_energy_eV_per_atom": -0.494, "band_gap_eV": 0.0, "magnetic_order": "none"}, "structure": {"cell": {"a": 3.566, "c": 10.517}, "sites": [["Y", "2a", 0, 0, 0], ["Ni", "4d", 0, 0.5, 0.25], ["B", "4e", 0, 0, 0.3572], ["C", "2b", 0, 0, 0.5]], "relaxed_in": "RPBE", "starting_structure": "a calculated one from the Materials Project", "before_relaxation": {"space_group": "I4/mmm", "cell": {"a": 3.549, "c": 10.373}, "sites": [["Y", "2a", 0, 0, 0], ["Ni", "4d", 0, 0.5, 0.25], ["B", "4e", 0, 0, 0.3561], ["C", "2b", 0, 0, 0.5]]}}, "notes_on_the_results": {"notes": ["Relaxed YNi₂B₂C: space group I4/mmm, 6 atoms in the primitive cell, 11.14 Å³ per atom, 5.96 g/cm³", "Neighbours: Y has 4 C at 2.52 Å, 8 B at 2.93 Å, 8 Ni at 3.18 Å and 4 Y at 3.57 Å. Ni has 4 B at 2.11 Å, 4 Ni at 2.52 Å and 4 Y at 3.18 Å [NiB₄ tetrahedron, angles 107 to 115°]. B has 1 C at 1.50 Å and 4 Ni at 2.11 Å. C has 2 B at 1.50 Å (180° apart) and 4 Y at 2.52 Å.", "Formation energy: −0.494 eV per atom, from hcp Y (space group P6_3/mmc), ferromagnetic fcc Ni (space group Fm-3m), α-rhombohedral B (space group R-3m) and graphite (space group P6_3/mmc).", "Magnetism: no moments. No lower state came from starting with parallel or opposed spins.", "Band gap (RPBE): none, so it is a metal. The density of states at the Fermi level, averaged over about 0.1 eV, is 0.60 per eV per atom."]}, "run_times": {"this_calculation": ["RPBE single point, 11 runs: from 2 s (6 atoms, 512 k-points, light settings) to 11 s (6 atoms, 512 k-points, spin-polarised, light settings) on 4 vCPUs, summing to 72 s.", "RPBE relaxation (6 atoms, 576 k-points, 7 steps): 11 s on 4 vCPUs (AMD EPYC).", "RPBE single point with band energies (6 atoms, 800 k-points, bands at 284 k-points): 5 s on 4 vCPUs (AMD EPYC).", "Together these used 5.9 vCPU-minutes."]}}